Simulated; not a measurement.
{"film": "amorphous In–Ge oxide (In:Ge = 5:1)", "defect": "an oxygen vacancy", "series": "Oxygen vacancies in amorphous In–Ge oxide (In:Ge = 5:1), from site to site", "method": "Plane-wave PAW DFT in our DFT code, at the one k-point (¼, ¼, ¼) and at the film's own fixed lattice. r²SCAN found the structures, with the middle of a smooth cutoff at 330 eV in the searches and then at 540 eV. HSE06, DD-PBE0 and HISS are single points at those structures, at 510 eV. DD-PBE0 has 1/ε∞ = 0.26 of exact exchange, by the film's calculated ε∞, and HISS is a double range-separated hybrid. An even number of electrons was relaxed without spin, and then tested for a lower magnetic state in r²SCAN, but in the hybrids only at saddles with a narrow gap. \"HSE06, relaxed\" is no single point, but has each structure converged again in HSE06. At each charge DFT relaxed starting structures about the site, and for a full shell that stayed there a learned potential proposed more. The lowest form at the site was taken, which needn't be the lowest in the cell. Where hops were searched, it then settled, step by step, into any lower minimum that it reaches with its electrons kept, either over less than 0.2 eV or, if that minimum is no hop away, by a way no higher than its lowest hop. Values are for the settled form unless they say otherwise. A vacancy lies at that O site of the perfect film which is left over when all O are matched to those by the least movement, so it can move while trapped electrons stay on some of the same metals. An ionised one often settles at another site, and its main level then includes that move. Annealing, which wasn't done, would let an ionised one find lower sites and the glass close up further about it, and so raise its levels. Where no other start held two electrons, some moved metals or an O by 1 to 3 Å to make room for them, and how fast such a form arises is unknown. A formation energy has the Fermi level at the conduction edge, counts O from ½O₂ and H from ½H₂ at rest, and has Kumagai and Oba's correction for a charge's images. A level (q/q′) is the Fermi level at which those charges tie. Levels are counted from the same method's conduction edge in the perfect cell, with its atoms at rest, so a negative one is in the gap and a positive one in the band. That edge is at Γ, from a 2×2×2 mesh. Electrons that spread over more than a quarter of the atoms are the band's, and give no value. Atoms' shares and charges, lengths and harmonic wavenumbers are r²SCAN's. A free energy adds the ideal gas and three modes for each atom that comes or goes, and no other change in the film's vibrations or edges. To see whether the glass itself had relaxed, each full shell's form was undone, with any missing O put back in the best of up to 25 holes. A form one hop away wasn't, and may include such a gain. It's the end of one of the lowest few hops, and others may end lower. A metal counts as bonded to O and to H within 2.65 and 2.45 Å for In and 2.35 and 2.1 Å for Ge. A bond to O is broken or made if it passes that by 0.15 Å on both sides. Coordinates are in Å from the O, the vacant site, the H or the middle of two H.", "film's_making": "The film is modelled by 6 cubic and periodic cells of 155 atoms, with no surface and no hydrogen of their own. They're fully oxidised (In at +3, Ge at +4), so no cation dopes them, and they have no carriers. A learned potential cooled each from a melt, at 30 K/ps from 1,900 to 700 K, at no pressure. Its cations began mixed at random, and cells so small can't show whether they would separate. 1 more of this film's cells was dropped for beginning to crystallise. r²SCAN relaxed the cells to zero pressure, though a cube keeps a shear stress, mostly of 1 to 2 GPa, and aged them: it put a vacancy (neutral, and +2) or a proton at each O, or a hydride beside each metal atom, relaxed, undid that and relaxed again, and kept forms that were over 0.04 eV lower with no O–O or metal–metal bond. A wider search can still find lower ones. A sputtered or ALD film isn't made so, and its structure may differ.", "known_errors": "A random sample of defects was repeated, across some tens of amorphous oxides of In or Sn with various other cations. At the same structures, 34 r²SCAN levels differed in VASP by 0.03 eV, and 70 formation energies by 0.05 (root mean squares; 2 and 4% of the gap). From each method's conduction edge, 136 levels lay on average 0.53 eV higher in r²SCAN than in the RPA with G₀W₀'s edge, and 0.38 higher in HSE06 (20 and 14% of G₀W₀'s gap). DD-PBE0's and HISS's differed from the RPA's by 2 and 4% of it (root mean squares), though their gaps are 19 and 23% wider. None of those was a one-electron level, or that of a hydroxyl's own search. The following tests are of the same methods in amorphous In–Ga–Zn oxides, and not in this film. At 34 sites r²SCAN's search was repeated with twice the effort and another seed. Of their 60 forms, 49 kept their energy within 0.05 eV. Seven came out lower, by up to 0.4 eV (about 30% of r²SCAN's gap), and four higher, by up to 0.75. Forms in five compositions were relaxed again in cells eight times as large, in r²SCAN at the lower cutoff and with no new search. Some bare vacancies then gave their electrons to the band, and fell by 0.4 to 1.5 eV (30% of r²SCAN's gap or more), so the small cell can hold forms that a film wouldn't. They were all three neutral ones whose filled level lay within 0.3 eV of the conduction edge, three of 13 from there to 0.7, and seven of nine at +1 within 0.6, but none of 13 deeper forms. With electrons kept at the defect, 39 levels moved by 0.05 eV (root mean square; 4% of that gap), and 81 formation energies by 0.06, but 20 others, in which more than five atoms move over 0.5 Å, by 0.18 (15%). Where the ionised vacancy barely stays at its site, how far it settles depends on the search. ", "lab_check": "Nothing that this method gives for defects in this film has been checked against measurements. Against six measured amorphous oxides with Sn or Mg, HSE06's gaps were on average 31% too narrow, and HISS's and DD-PBE0's 12 and 15% off (root mean squares). What follows is of the same method in oxides of In, Ga and Zn alone. We found no measured thermodynamic level or formation energy of this defect in an amorphous film, so those and their trends with composition are unchecked. In crystalline ZnO, each method makes the vacancy deep, with no stable +1 charge, as is observed. Its filled level's depth there was 32% (1.0 eV) less than its absorption peak's energy in HSE06, which misses our bar of 0.8 eV, and 9 to 11% less in DD-PBE0 and HISS. With no bar set, 53 neutral vacancies' filled levels in amorphous InGaZnO₄ were compared with the mean optical depths of states in two sorts of transistor, which were put down to vacancies only by comparison with DFT. On average HSE06's were 17 and 31% too shallow, DD-PBE0's 36 and 13% too deep, and HISS's within 15%. HSE06's gap of amorphous InGaZnO₄ is 21% under measured ones, and DD-PBE0's and HISS's are 8 to 9% over.", "cell": {"atoms": "In50 Ge10 O95", "side_Å": 12.7, "film's_density_g/cm³": 6.45}, "site": "cell 6, site 65 (In4), an O that was chosen at random, apart from its cell's others", "that_O_in_the_perfect_film": {"its_metals_(and_how_many_O_each_has)": "In at 2.09 Å (6 O), In at 2.18 Å (6 O), In at 2.28 Å (5 O), In at 2.38 Å (5 O)", "Bader_charge_e": -1.26, "electron's_potential_energy_over_the_mean_at_O_eV": -0.02, "atoms_within_3.5_Å_xyz": "O 0.00 0.00 0.00; In -1.87 -0.20 0.90; In 0.05 0.34 -2.15; In 1.36 1.78 0.38; In 1.31 -1.93 -0.50; O 0.34 2.30 -1.39; O 2.05 -0.48 -1.83; O -0.33 -2.08 -1.83; O 0.06 2.20 2.01; O -0.80 -0.88 2.78; O 3.15 0.67 0.64; O 1.71 -2.60 1.33; O -2.38 -2.41 0.57"}, "cell's_gap_eV": {"r²SCAN": 1.12, "HSE06": 2.08, "DD-PBE0": 2.87, "HISS": 3.01, "HSE06, relaxed": 2.17}, "calculated_static_permittivity_in_the_correction": 15.0, "charges": [{"charge": "+2", "starting_structures": "22, of which 22 went to another place or bonding", "has_settled_at_another_O_site": {"its_metals_(and_how_many_O_each_has)": "In at 2.11 Å (5 O), In at 2.12 Å (6 O), In at 2.41 Å (7 O), In at 2.48 Å (6 O)", "Bader_charge_e": -1.28, "electron's_potential_energy_over_the_mean_at_O_eV": 0.47}, "from_the_chosen_site_Å": 2.79, "film's_change": {"furthest_move": "O by 2.38 Å", "move_over_0.5_Å": "5 O", "bonds_broken": "3 In–O and 1 Ge–O", "bonds_made": "2 In–O and 1 Ge–O"}, "atoms_within_3.5_Å_xyz": "O 1.06 -1.46 0.71; In -1.52 -1.63 0.83; O 0.17 1.80 1.54; In 1.88 0.47 1.62; O -0.67 -2.33 -0.92; In 1.01 -1.55 -1.82; O -1.26 1.94 -1.34; In 0.48 2.66 -0.38; O 2.32 1.54 -0.09; O 0.90 0.25 -2.80; O -2.92 -0.40 -0.65; O -2.04 -0.40 2.37; Ge -2.82 1.38 -0.75", "formation_energy_eV": {"r²SCAN": 1.46, "HSE06": 1.37, "DD-PBE0": 2.07, "HISS": 2.24, "HSE06, relaxed": 1.44}, "of_which_the_images'_correction_in_r²SCAN_eV": 0.27, "a_lower_form_one_hop_away": {"hop": "the vacancy moves", "barrier_in_r²SCAN_eV": 0.9, "formation_energy_eV": {"r²SCAN": 0.98, "HSE06": 1.09, "DD-PBE0": 1.81, "HISS": 2.29, "HSE06, relaxed": 1.14}}}, {"charge": "+1", "starting_structures": "2, of which 2 gave electrons to the conduction band", "no_form": "r²SCAN found none here, and the hybrids weren't tried."}, {"charge": "0", "starting_structures": "36, of which 21 gave electrons to the conduction band", "trapped_electrons": {"of_the_highest_filled_level": "In with 5 O has 27% (and gains 0.76 e), In with 5 O has 9% (and gains 0.23 e)", "closest_of_those_metals": "In–In at 3.18 Å, against 3.65 in the perfect film"}, "film's_change": {"furthest_move": "In by 0.48 Å"}, "atoms_within_3.5_Å_xyz": "In -1.77 -0.24 0.71; In -0.05 0.21 -1.93; In 1.47 1.95 0.47; O 0.29 2.20 -1.22; O -0.21 -2.04 -1.60; O 2.02 -0.42 -1.72; In 1.69 -2.19 -0.66; O 0.05 2.18 1.99; O -0.69 -0.91 2.75; O 3.12 0.69 0.69; O 1.72 -2.66 1.29", "trapped_electrons'_Kohn–Sham_level_eV": {"r²SCAN": -0.25, "HSE06": -0.67, "DD-PBE0": -1.36, "HISS": -1.06, "HSE06, relaxed": -0.85}, "formation_energy_eV": {"r²SCAN": 3.22, "HSE06": 2.91, "DD-PBE0": 2.95, "HISS": 3.31, "HSE06, relaxed": 2.89}}], "level_(+2/0)_from_the_conduction_edge_eV": {"r²SCAN": 0.88, "HSE06": 0.77, "DD-PBE0": 0.44, "HISS": 0.54, "HSE06, relaxed": 0.73}, "that_level_with_the_lower_forms_one_hop_away_eV": {"r²SCAN": 1.12, "HSE06": 0.91, "DD-PBE0": 0.57, "HISS": 0.51, "HSE06, relaxed": 0.88}, "stable_charge_at_the_conduction_edge,_before_any_hop": {"r²SCAN": "+2", "HSE06": "+2", "DD-PBE0": "+2", "HISS": "+2", "HSE06, relaxed": "+2"}, "those_methods_agree_on_it": true, "notes": ["At charge 0, in r²SCAN, the highest filled level lies over the conduction edge or within 0.3 eV of it, so in a larger cell the band may take its electrons.", "At charge 0, r²SCAN's search found a way under 0.2 eV high on which it gives electrons to the conduction band."], "note_on_the_runs": "A run of rough relaxations has up to four, with the time of all and the steps of the longest.", "run_times": ["rough r²SCAN relaxations of a search, in our DFT code, 26 runs (154 to 155 atoms): 79 to 1,339 s each on 4 vCPUs (AMD EPYC, AMD EPYC 9755, Intel Xeon).", "relaxations with a learned potential, and not DFT (154 atoms): 9 s on one shared H100.", "r²SCAN relaxation and single point, in our DFT code, 3 runs (154 to 155 atoms): 184 to 421 s each on 8 vCPUs (AMD EPYC, AMD EPYC 9755, Intel Xeon).", "single points in HSE06, DD-PBE0, HISS, with the search for lower states, in our DFT code, 3 runs (154 to 155 atoms): 35 to 48 s each on one H100.", "HSE06 relaxation and single point, in our DFT code, 3 runs (154 to 155 atoms): 20 to 24 s each on one H100.", "the molecule O₂ in each method, in our DFT code (2 atoms): 46 s on one H200.", "r²SCAN force constants by finite differences, in our DFT code (155 atoms): 254 s on 8 vCPUs (AMD EPYC 9755).", "single points in r²SCAN, HSE06, DD-PBE0, HISS, with the search for lower states, in our DFT code (155 atoms): 114 s on one H100.", "single points in HSE06, with the search for lower states, in our DFT code (155 atoms): 34 s on one H100."]}